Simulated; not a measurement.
{"formula": "ScAuAl2", "space_group": "Cmcm", "property": "plasma frequency and Fermi velocity", "method": {"name": "r²SCAN", "program": "The DFT code and BoltzTraP2 26.3.1", "known_error": "In our tests on 28 metals, its plasma frequencies missed the measured ones by 13% in the median and were mostly too high, most of all in the magnets Fe and FeSn, at 1.7 and 2.6 times the measured."}, "notes": ["BoltzTraP2 interpolated the bands from 1692 irreducible k-points. The sums over the Fermi surface are at 300 K, without spin–orbit coupling. The plasma frequency is Drude's, unscreened. All electrons are taken to have one mean free path λ, which isn't calculated. Correlations that make electrons heavier are left out."], "caution": "The crystal's structure or ground state is in some doubt; see the notes after the results.", "values": {"plasma_frequency_eV": 4.55, "rms_fermi_velocity_1e5_m_per_s": 5.56, "resistivity_times_mean_free_path_1e-16_ohm_m2": 14.8, "lowest_plasma_frequency_eV": 2.9, "highest_plasma_frequency_eV": 5.77, "resistivity_times_mean_free_path_along_best_axis_1e-16_ohm_m2": 10.2, "resistivity_times_mean_free_path_along_worst_axis_1e-16_ohm_m2": 29.4}, "structure": {"cell": {"a": 3.367, "b": 19.584, "c": 4.375}, "sites": [["Sc", "4c", 0, 0.095, 0.25], ["Au", "4c", 0, 0.3372, 0.25], ["Al", "4c", 0, 0.4666, 0.25], ["Al", "4c", 0, 0.7347, 0.25]], "relaxed_in": "r²SCAN", "starting_structure": "a calculated one from the Alexandria database"}, "ground_state": {"method": "r²SCAN", "program": "dft", "energy_above_hull_meV_per_atom": 55, "magnetic_order": "none"}, "notes_on_the_results": {"notes": ["The plasma frequency is 5.77 eV along a, 4.51 along c and 2.90 along b, with a root mean square of 4.55. On their own k-mesh, these sums have 0.46 states per eV and atom at the Fermi level.", "The resistivity times λ is 10.2 × 10⁻¹⁶ Ω m² along a, 14.2 along c and 29.4 along b, with a harmonic mean of 14.8.", "The remaining notes are on the crystal's structure and ground state.", "Another structure of this formula, one from Alexandria in space group Cmcm too but with its atoms arranged differently, lies 50 meV per atom below the crystal."]}, "run_times": {"this_property": ["r²SCAN single point with band energies (8 atoms, 384 k-points, bands at 108 k-points): 23 s on 4 vCPUs (Intel Xeon).", "r²SCAN single point with band energies, 6 runs (8 atoms, 384 k-points): from 5 s (bands at 320 k-points) to 23 s (bands at 1,692 k-points) on 16 vCPUs, summing to 70 s.", "BoltzTraP2, band interpolation and Boltzmann transport, 4 runs (8 atoms, 5 bands): from 4 s (108 irreducible k-points) to 18 s (1,692 irreducible k-points) on 4 vCPUs (AMD EPYC), summing to 35 s.", "Together these used 23 vCPU-minutes."]}}